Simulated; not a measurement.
{"material": "amorphous SiO₂/largely crystalline HfO₂ with an oxide layer of Pm, at 10.9×10¹⁴ cations/cm²", "family": "thinner and thicker dipole layers between amorphous silica and largely crystalline hafnia", "design": {"dopant": "Pm", "codopant": null, "share": 50, "cations": 12}, "added_cations_1e14_per_cm2": {"Pm": 10.88}, "method": "Learned potentials made this structure. NEP89 quenched the two films, and PET-MAD relaxed them, and then, with every mass set to 25 u, melted the middle of the stack at 5000 K, held it at 3200 K for 4.5 ps, cooled it to 1400 K in 9 ps and then to 100 K, and relaxed it. r²SCAN in our DFT code at 500 eV (PAW, Γ point, dipole correction) then relaxed it for up to 12 steps, towards 0.12 eV/Å. Atoms tagged 0 stayed where the potentials put them, and those tagged 2 moved as one body. The undoped stacks' and crystalline oxides' values were calculated beforehand in our DFT code, with the same PAW files. A threshold shift is the vacuum step of a blank, which is the same stack with a layer of HfO₂, less this stack's. The learned potential is poor for open 4f shells, so it melted La in place of Pm, and only the DFT relaxation tells the two apart. There Pm is trivalent, with its 4f electrons held in the core, so their levels are left out of the gap. The blank's layer has as many cations as this one. What HSE06 adds to the blank is taken from a blank with eight. No cell was tested for whether bonds still join the silica to the hafnia.", "check_against_measurements": "At this dose the method failed its check. With La, Al and Y, mean shifts from the blank were 0.37 V off, where predicting no shift gives 0.29, though the three came out in the measured order. From the stack with no layer, which wasn't the check's zero, they were 0.20 V off. The measured values were interpolated or scaled from other doses, and the other elements and quantities are unchecked at this one. No measured shift was compared for Pm.", "limits": "There is no silicon channel, gate metal or fixed charge, and the layer was put at the interface by hand. The potentials have no explicit long-range electrostatics. PET-MAD's energies favour large dipoles more than r²SCAN's do, so it probably exaggerates differences between layers. The slab's free faces can set its gap. The melt's height is fixed by an assumed volume for each oxide, which the added thickness mostly repeats.", "note": "This is one small glass. Its step scatters from glass to glass by 0.6 to 1.2 V, depending on the layer, so only the mean of many is a prediction. A state's shares are as our DFT code divides it among the atoms, and another division would give other shares.", "caution": "Some of these results are doubtful; see the notes after them.", "zero_of_the_shifts": "The blank only adds HfO₂ to HfO₂, which should shift nothing, yet its vacuum step lies 0.41 ± 0.05 V from that of the stack with no layer, for an unknown cause. So the zero of these shifts is unsure by about that much, and those from the blank were mostly more negative than the measured ones.", "threshold_shift_of_all_cells_V": {"mean": -0.833, "standard_error": 0.078, "cells": 128, "mean_from_the_stack_with_no_layer": -0.423}, "r2SCAN": {"vacuum_step_hafnia_less_silica_eV": 0.921, "slab_gap_eV": 3.048, "highest_filled_state_shares": {"O": 0.95, "Si": 0.0, "Hf": 0.05, "Pm": 0.0}, "lowest_empty_state_shares": {"O": 0.68, "Si": 0.21, "Hf": 0.0, "Pm": 0.11}, "threshold_shift_V": -2.859, "largest_force_left_eV_per_angstrom": 0.098, "dopants": {"Pm": {"effective_coordination_number": 5.31, "oxygen_bond_angstrom": 2.358, "share_of_its_oxygens_on_Si": 0.47, "share_of_its_oxygens_on_Hf": 0.61}}, "Si_O_Si_bridges": 37, "oxygens_on_one_Si": 22, "O_O_bonds": 0}, "structure_from_the_learned_potentials": {"cell_angstrom": [10.5, 10.5, 31.0], "elements": "O O Si O O O O Si O O O Si O O O Si O Si Si O O O O O O O Si O Si Si O O O Si O O Si O Si O Si O O O O Si O O Si O Si O O O O Si O O Si O O Si Si O O Si Si O Si Si O O O Hf O Hf O Hf Hf Hf Hf Hf O O O O O Hf O O O O O O O Hf O Hf O Hf O Hf O O Hf O Hf O Hf O O O Hf O O O O Hf O O O O O Hf O Hf Hf O O O Hf O Hf O O O O Hf O Hf O O O O Pm O O O O Pm O O O Pm Pm O Pm Pm O O O Pm O O O O O Pm Pm Pm Pm O Pm O", "tags": "011101100111100111110100110110010101000001100110000011000111101100001101111222121222221211121211222122211122121111222122121211211211111122222121111111111111111111111111111111", "positions_angstrom": [[8.967, 6.445, 8.331], [9.213, 1.492, 16.164], [6.76, 6.759, 13.395], [7.926, 5.904, 12.564], [9.405, 0.626, 8.217], [2.656, 1.802, 12.283], [3.14, 9.845, 13.722], [9.169, 3.607, 6.462], [5.308, 5.463, 5.503], [6.822, 6.282, 17.624], [1.701, 6.916, 14.61], [0.326, 3.757, 13.938], [5.008, 6.916, 9.741], [7.286, 8.563, 8.094], [1.901, 3.538, 7.744], [0.127, 1.183, 15.487], [0.328, 9.593, 17.858], [2.108, 4.321, 9.135], [8.974, 0.077, 9.664], [2.684, 9.586, 9.828], [4.008, 9.13, 7.584], [3.699, 4.672, 9.264], [6.119, 5.39, 7.936], [0.86, 5.498, 9.004], [5.548, 9.35, 10.655], [10.385, 10.313, 14.656], [3.455, 10.267, 8.579], [1.724, 4.127, 13.129], [5.957, 7.804, 10.686], [6.698, 5.622, 6.384], [3.082, 10.198, 5.422], [9.765, 0.595, 10.922], [2.336, 0.606, 7.755], [0.416, 7.434, 13.781], [7.866, 4.524, 6.037], [9.704, 7.572, 14.816], [9.377, 0.523, 6.59], [7.292, 7.122, 6.028], [1.704, 3.716, 6.141], [3.676, 7.601, 5.288], [1.979, 0.696, 6.16], [5.718, 1.428, 11.476], [9.273, 5.01, 10.505], [3.804, 6.419, 7.468], [4.608, 0.813, 9.102], [3.698, 9.243, 15.12], [2.494, 9.144, 16.252], [8.884, 2.026, 6.138], [8.414, 7.812, 9.005], [9.402, 3.874, 8.047], [4.685, 5.792, 8.659], [0.396, 0.261, 6.012], [1.843, 3.56, 10.528], [0.043, 6.31, 12.541], [2.661, 4.949, 5.578], [9.754, 5.168, 8.952], [0.123, 4.007, 5.78], [9.568, 3.918, 12.852], [9.406, 9.482, 18.574], [5.942, 5.5, 14.01], [7.517, 7.475, 10.331], [7.172, 8.71, 6.461], [2.635, 3.363, 11.961], [7.361, 0.38, 9.714], [8.358, 9.813, 6.092], [4.127, 9.036, 5.967], [3.829, 6.07, 5.885], [2.122, 2.226, 5.584], [9.367, 5.346, 12.106], [5.797, 0.416, 10.23], [5.762, 9.239, 5.795], [9.478, 8.922, 9.493], [8.878, 0.463, 19.086], [8.264, 2.108, 17.92], [3.713, 9.55, 22.063], [3.812, 9.355, 24.177], [0.31, 5.474, 25.657], [2.059, 1.519, 25.281], [2.669, 6.992, 16.72], [7.307, 4.111, 24.187], [6.196, 2.704, 20.66], [2.06, 6.771, 25.285], [9.05, 5.521, 23.706], [7.312, 7.919, 25.712], [9.047, 0.271, 23.694], [0.309, 7.917, 25.708], [10.389, 1.718, 21.148], [0.309, 4.108, 24.183], [1.096, 6.06, 17.424], [5.628, 4.584, 19.849], [0.415, 2.153, 14.153], [5.562, 8.241, 23.896], [7.176, 6.539, 20.698], [2.058, 5.52, 23.702], [3.487, 7.522, 18.49], [10.212, 3.555, 20.219], [7.307, 2.666, 25.71], [7.309, 9.357, 24.178], [9.056, 2.995, 23.894], [7.487, 5.181, 19.164], [9.058, 8.241, 23.893], [0.308, 9.356, 24.179], [7.304, 0.224, 25.652], [0.327, 4.583, 22.006], [5.611, 5.624, 21.616], [1.484, 7.073, 20.853], [9.055, 1.52, 25.28], [5.558, 2.994, 23.896], [3.142, 8.254, 20.4], [5.561, 5.523, 23.704], [9.448, 5.511, 19.554], [3.919, 6.66, 21.391], [2.208, 10.453, 17.876], [8.143, 3.225, 19.79], [3.811, 0.221, 25.65], [2.061, 2.992, 23.891], [0.31, 2.664, 25.703], [9.113, 0.067, 21.366], [5.556, 0.272, 23.692], [3.81, 7.916, 25.708], [6.924, 4.05, 22.061], [2.06, 8.241, 23.893], [6.144, 2.31, 18.582], [5.561, 6.77, 25.29], [7.462, 9.306, 22.102], [5.038, 1.197, 17.317], [5.557, 1.517, 25.28], [3.596, 5.261, 16.386], [3.88, 4.199, 22.072], [0.301, 0.224, 25.65], [5.674, 10.227, 21.59], [9.264, 8.797, 20.032], [2.222, 5.283, 21.484], [7.92, 4.035, 17.22], [4.442, 2.51, 15.916], [2.153, 9.978, 19.85], [7.306, 5.474, 25.668], [9.058, 6.772, 25.289], [3.806, 2.664, 25.71], [3.81, 4.108, 24.184], [2.056, 0.269, 23.698], [7.244, 1.106, 21.244], [3.809, 5.474, 25.659], [10.306, 2.908, 18.317], [5.913, 8.379, 18.119], [0.766, 8.56, 12.657], [6.974, 0.56, 16.998], [4.931, 10.28, 15.47], [8.438, 8.664, 17.511], [3.56, 6.132, 13.41], [5.725, 7.242, 12.194], [2.779, 6.521, 11.415], [5.27, 8.875, 20.177], [9.52, 6.092, 16.716], [2.298, 1.108, 21.474], [0.126, 4.486, 15.315], [8.218, 9.698, 15.413], [1.484, 7.809, 10.46], [1.427, 1.322, 16.406], [4.131, 3.921, 12.23], [4.666, 1.437, 21.046], [6.536, 3.586, 12.174], [1.755, 4.034, 19.924], [4.245, 10.014, 17.954], [4.233, 7.705, 15.231], [7.133, 7.958, 14.321], [6.458, 2.736, 14.008], [9.571, 7.052, 21.53], [5.818, 4.399, 16.106], [4.524, 1.355, 13.768], [1.959, 3.586, 17.493], [3.121, 1.744, 18.294], [0.931, 0.297, 12.534], [0.108, 9.446, 22.121]]}, "structure_after_r2SCAN": {"cell_angstrom": [10.5, 10.5, 31.0], "elements": "O O Si O O O O Si O O O Si O O O Si O Si Si O O O O O O O Si O Si Si O O O Si O O Si O Si O Si O O O O Si O O Si O Si O O O O Si O O Si O O Si Si O O Si Si O Si Si O O O Hf O Hf O Hf Hf Hf Hf Hf O O O O O Hf O O O O O O O Hf O Hf O Hf O Hf O O Hf O Hf O Hf O O O Hf O O O O Hf O O O O O Hf O Hf Hf O O O Hf O Hf O O O O Hf O Hf O O O O Pm O O O O Pm O O O Pm Pm O Pm Pm O O O Pm O O O O O Pm Pm Pm Pm O Pm O", "tags": "011101100111100111110100110110010101000001100110000011000111101100001101111222121222221211121211222122211122121111222122121211211211111122222121111111111111111111111111111111", "positions_angstrom": [[8.967, 6.445, 8.331], [9.099, 1.153, 15.811], [6.664, 6.63, 13.323], [7.8, 5.734, 12.46], [9.405, 0.626, 8.217], [2.688, 1.665, 12.181], [3.042, 9.704, 13.401], [9.169, 3.607, 6.462], [5.308, 5.463, 5.503], [6.606, 5.911, 17.32], [1.68, 6.702, 14.299], [0.267, 3.526, 13.767], [5.009, 6.963, 9.673], [7.286, 8.563, 8.094], [1.901, 3.538, 7.744], [0.044, 0.93, 15.168], [0.13, 9.324, 17.394], [2.127, 4.318, 9.137], [9.004, 0.051, 9.666], [2.655, 9.541, 9.793], [4.008, 9.13, 7.584], [3.73, 4.633, 9.222], [6.119, 5.39, 7.936], [0.86, 5.498, 9.004], [5.54, 9.345, 10.683], [10.397, 10.05, 14.342], [3.455, 10.267, 8.579], [1.667, 3.97, 13.006], [5.938, 7.793, 10.681], [6.698, 5.622, 6.384], [3.082, 10.198, 5.422], [9.826, 0.553, 10.902], [2.336, 0.606, 7.755], [0.361, 7.254, 13.567], [7.866, 4.524, 6.037], [9.696, 7.273, 14.673], [9.377, 0.523, 6.59], [7.292, 7.122, 6.028], [1.704, 3.716, 6.141], [3.676, 7.601, 5.288], [1.979, 0.696, 6.16], [5.75, 1.418, 11.46], [9.17, 4.889, 10.424], [3.804, 6.419, 7.468], [4.608, 0.813, 9.102], [3.568, 9.038, 14.782], [2.373, 8.856, 15.908], [8.884, 2.026, 6.138], [8.414, 7.812, 9.005], [9.402, 3.874, 8.047], [4.685, 5.792, 8.659], [0.396, 0.261, 6.012], [1.848, 3.448, 10.444], [-0.038, 6.166, 12.326], [2.661, 4.949, 5.578], [9.754, 5.168, 8.952], [0.123, 4.007, 5.78], [9.464, 3.796, 12.769], [9.295, 9.106, 18.262], [5.858, 5.357, 13.915], [7.51, 7.488, 10.332], [7.172, 8.71, 6.461], [2.622, 3.222, 11.876], [7.381, 0.331, 9.712], [8.358, 9.813, 6.092], [4.127, 9.036, 5.967], [3.829, 6.07, 5.885], [2.122, 2.226, 5.584], [9.257, 5.21, 12.014], [5.817, 0.398, 10.222], [5.762, 9.239, 5.795], [9.507, 8.896, 9.458], [8.755, 0.084, 18.756], [8.176, 1.746, 17.581], [3.629, 9.077, 21.632], [3.724, 8.869, 23.773], [0.223, 4.988, 25.252], [1.971, 1.032, 24.876], [2.601, 6.667, 16.362], [7.22, 3.625, 23.783], [6.069, 2.28, 20.313], [1.973, 6.284, 24.881], [8.962, 5.035, 23.301], [7.224, 7.432, 25.307], [8.96, -0.216, 23.289], [0.222, 7.43, 25.303], [10.403, 1.278, 20.755], [0.222, 3.622, 23.778], [1.101, 5.722, 17.143], [5.552, 4.187, 19.496], [0.318, 1.907, 13.831], [5.475, 7.754, 23.492], [7.203, 6.061, 20.448], [1.971, 5.034, 23.297], [3.52, 7.119, 18.076], [10.161, 3.106, 19.849], [7.22, 2.18, 25.305], [7.222, 8.871, 23.773], [8.969, 2.508, 23.489], [7.391, 4.808, 18.817], [8.971, 7.754, 23.489], [0.221, 8.87, 23.774], [7.216, -0.262, 25.247], [0.218, 4.201, 21.567], [5.551, 5.214, 21.254], [1.416, 6.641, 20.439], [8.968, 1.034, 24.875], [5.47, 2.508, 23.491], [3.096, 7.805, 19.981], [5.473, 5.036, 23.299], [9.382, 5.187, 19.053], [3.846, 6.223, 20.986], [2.086, 10.142, 17.54], [8.092, 2.86, 19.449], [3.724, -0.265, 25.246], [1.974, 2.505, 23.486], [0.222, 2.178, 25.298], [9.039, -0.366, 21.034], [5.469, -0.215, 23.287], [3.722, 7.429, 25.303], [6.808, 3.581, 21.688], [1.972, 7.755, 23.489], [6.095, 1.968, 18.211], [5.474, 6.284, 24.885], [7.386, 8.877, 21.698], [4.932, 0.842, 17.016], [5.47, 1.03, 24.876], [3.512, 4.995, 15.828], [3.801, 3.756, 21.666], [0.214, -0.263, 25.246], [5.605, 9.784, 21.177], [9.266, 8.404, 19.703], [2.155, 4.855, 21.086], [7.853, 3.718, 16.894], [4.276, 2.256, 15.712], [2.02, 9.506, 19.448], [7.219, 4.988, 25.263], [8.971, 6.285, 24.885], [3.719, 2.177, 25.305], [3.722, 3.621, 23.78], [1.969, -0.218, 23.293], [7.145, 0.691, 20.859], [3.722, 4.987, 25.255], [10.234, 2.538, 17.924], [5.801, 8.053, 17.657], [0.675, 8.396, 12.43], [6.873, 0.098, 16.687], [4.745, 10.111, 15.179], [8.307, 8.207, 17.283], [3.54, 5.903, 13.267], [5.635, 7.125, 12.126], [2.748, 6.342, 11.258], [5.263, 8.431, 19.749], [9.506, 5.661, 16.573], [2.219, 0.523, 21.112], [0.114, 4.119, 15.212], [8.401, 9.309, 15.292], [1.494, 7.712, 10.398], [1.342, 1.094, 16.078], [4.107, 3.82, 12.138], [4.541, 0.984, 20.655], [6.444, 3.534, 12.225], [1.679, 3.651, 19.496], [4.122, 9.666, 17.632], [4.183, 7.534, 14.844], [7.098, 7.847, 14.189], [6.334, 2.625, 14.039], [9.549, 6.6, 21.083], [5.705, 4.081, 15.883], [4.48, 1.217, 13.632], [1.864, 3.23, 17.173], [2.996, 1.391, 17.997], [1.022, 0.108, 12.384], [0.054, 9.002, 21.736]]}, "notes_on_the_results": {"known_limit": "Where our DFT code holds a lanthanide's 4f shell in the core, it uses pslibrary's PAW files with an added f projector. That projector was set by agreement with VASP, so a repeat in VASP isn't wholly independent. "}, "run_times": ["melt and quench of 2 cells with the learned potential PET-MAD, 64 runs (174 atoms): 4,081 to 6,000 s each on 4 vCPUs (AMD EPYC).", "r²SCAN relaxation in our DFT code, 128 runs (174 atoms): 169 to 997 s each on 16 vCPUs (AMD EPYC, Intel Xeon).", "HSE06 single point in our DFT code, 4 runs (174 atoms): 548 to 1,548 s each on 16 vCPUs (AMD EPYC, Intel Xeon)."]}